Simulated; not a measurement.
{"step": "SiHF2* → SiF2* + H*", "face": "tetragonal WSi₂(112)", "about": "Part of a network of reactions for the thermal atomic layer deposition of WSi2 on itself. The slab was cut from the crystal at rev-vdW-DF2's lattice (a = 3.226, c = 7.858 Å), and is 8.4 Å thick, with its lowest 57% of atoms held and Si outermost. In rev-vdW-DF2 it had the lowest surface energy of 19 endings of 9 low-index faces that aren't polar, each in its smallest cell, at chemical potentials midway between those of the film's equilibria with its two neighbouring solids. In rev-vdW-DF2's tests of this slab with Cl, CO and an adatom, a finer k-mesh than the energies' moved an energy of adsorption by up to 0.005 eV (0.3%), a wider cell (where the site was the same) by 0.04 eV (2.4%), and more held layers by 0.09 eV (5.5%), where the percentages are of those energies' mean size. Its outer atoms shift off their symmetric places, in patterns that lie within 0.02 eV a cell of one another. The film is taken to be this form of the crystal, though it may grow in another, or be amorphous.", "method": "Plane-wave PAW DFT in our DFT code. rev-vdW-DF2 made the structures and vibrations, from starts that learned potentials proposed, and r²SCAN+rVV10, optB88-vdW and RPBE are single points on those structures. optB88-vdW is close kin to rev-vdW-DF2, so their agreement shows little, and RPBE has no dispersion, so it binds large fragments too weakly. A star marks what is adsorbed. Each fragment is alone in its cell on a clean face, where a film that grows is crowded and rough. Energies are electronic, with no zero-point energy unless they say so. The slab is W24Si60, with its lowest 48 atoms held, in a cell of 1.24 nm² by 25 Å, with a dipole correction. Its k-mesh is 2×2 shifted for structures and 3×3 for energies, which are extrapolated from a Gaussian smearing of 0.2 eV. Each energy had a search for lower electronic states. rev-vdW-DF2's also tested for a magnet, and the other methods have spin only where it found one. Wavenumbers are with the slab held still, so by the reduced mass the stretch of a bond to one of its atoms is too low, by up to about half where that atom is much the lighter. Reactants and products are each at their lowest found, and apart, from runs that aren't among those timed here. Atoms count as bonded within 1.22 times the sum of their covalent radii plus 0.1 Å, and hollows of different stacking aren't told apart.", "search": "The learned potential PET-MAD began 18 scans and 40 guesses with the bonds half made, and refined the lowest, which it also tried at 24 other places. Another learned potential climbed from 32 copies of the lowest tops. DFT tried 4 of the lowest paths, and a lower one may exist. Moves between sites and conformers are taken to be faster than the step. One calculator jumped between all these structures, which is the likely cause of any warning on its trajectory's energy.", "known_errors": ["Against 15 barriers of small molecules on Ru, Rh, Ir and NiAl, derived from measurements (three are those of functionals that match molecular beams, one of them RPBE), the mean absolute error was 0.41 eV (46% of the mean size) in rev-vdW-DF2, 0.50 (55%) in r²SCAN+rVV10, 0.35 (39%) in optB88-vdW and 0.16 (18%) in RPBE. On average rev-vdW-DF2 put the 7 from the gas 0.56 eV (77%) too low, the 5 splittings on the surface 0.29 eV (31%) too low and the 3 recombinations 0.28 eV (22%) too high. In rev-vdW-DF2, 29 differences between them of over 0.2 eV (0.87 on average) were 58% off, and 86% had the right sign. So rev-vdW-DF2 missed our pass mark (0.2 eV and 25%, with differences under 50% off and 85% right in sign). RPBE met it. Trends between faces are barely tested. No measured case had a halogen, a precursor or a large ligand, or was on Mo or a silicide.", "A random 162 steps were searched again on PET-MAD alone, about three times as hard and from another seed. In rev-vdW-DF2 its top was over 0.1 eV lower (about 14% of a typical barrier) in 24, and that much higher in 11. Only 10 of the lower ones were converged saddles that lead to the products, and those were at most 0.5 eV lower.", "As a test of the program alone, VASP made r²SCAN+rVV10 single points on the same structures for 1099 steps of smaller fragments without spin. Its barriers differed from our DFT code's by a mean 0.004 eV (0.6% of their mean size), and by at most 0.03."], "outcome": "The top is a saddle that was converged on DFT's forces, with a negative curvature along its mode. DFT relaxations from its two sides gave the structures before and after it. Those could stop at 0.05 eV/Å, so either may be a shelf and no true minimum.", "top_above_the_reactants_eV": {"rev-vdW-DF2": 0.61, "r²SCAN+rVV10": 0.7, "optB88-vdW": 0.68, "RPBE": 0.72, "range": "0.11 eV, 16% of their mean size (0.09 eV without RPBE)"}, "reaction_energy_eV": {"rev-vdW-DF2": -0.26, "r²SCAN+rVV10": -0.4, "optB88-vdW": -0.2, "RPBE": -0.08, "range": "0.32 eV, 136% of their mean size (0.20 eV without RPBE)", "signs": "agree"}, "rates": {"about": "By transition-state theory, at kT/h over the highest in free energy of the top and the two sides, with no tunnelling, diffusion or count of equivalent paths. Where two fragments meet, a constant is per site, and is to be multiplied by both coverages. The adsorbate's atoms vibrate harmonically on a rigid slab, with imaginary modes and those under 50 cm⁻¹ raised to that, which understates the entropy of what is loosely bound.", "°C": [200, 300, 400], "forward": {"rev-vdW-DF2_zero_point_change_to_the_top_eV": -0.07, "rev-vdW-DF2_prefactor_over_the_top_at_300_°C_per_s": "8.4e+11", "log10_rate_constant_per_s": {"rev-vdW-DF2": [6.1, 7.1, 7.9], "r²SCAN+rVV10": [5.2, 6.4, 7.2], "optB88-vdW": [5.4, 6.5, 7.3], "RPBE": [5.0, 6.2, 7.1], "range": [1.1, 0.9, 0.8], "range_without_RPBE": [0.9, 0.7, 0.7]}}, "backward": {"rev-vdW-DF2_zero_point_change_to_the_top_eV": -0.05, "rev-vdW-DF2_prefactor_over_the_top_at_300_°C_per_s": "4.4e+12", "log10_rate_constant_per_s": {"rev-vdW-DF2": [3.8, 5.3, 6.4], "r²SCAN+rVV10": [1.4, 3.3, 4.7], "optB88-vdW": [3.7, 5.3, 6.4], "RPBE": [4.6, 6.0, 7.0], "range": [3.2, 2.7, 2.3], "range_without_RPBE": [2.4, 2.0, 1.7]}}}, "in_rev-vdW-DF2": {"apart": {"SiHF2*": "Si to 1 Si", "SiF2*": "Si to 1 Si and 1 W", "H*": "H to 1 Si"}, "along_the_path": {"before": {"eV_against_the_top_on_the_structures_mesh": -0.64, "parting_Si2–H3_Å": 1.49, "bonded": "Si to 1 Si"}, "top": {"eV_against_the_top_on_the_structures_mesh": 0.0, "parting_Si2–H3_Å": 1.69, "bonded": "Si to 2 Si; H to 1 Si"}, "after": {"eV_against_the_top_on_the_structures_mesh": -0.67, "parting_Si2–H3_Å": 3.42, "bonded": "Si to 2 Si; H to 1 Si"}}, "at_the_top": {"bonds_to_the_slab_Å": {"Si2–Si(s)": [2.39, 2.71], "H3–Si(s)": [1.8]}, "own_bonds_Å": {"F1–Si2": 1.61, "Si2–H3": 1.69, "Si2–F4": 1.62}, "bader_charge_e": -0.34, "bader_charges_e": {"F1": -0.85, "Si2": 1.94, "H3": -0.57, "F4": -0.86}, "work_function_eV": {"clean": 4.63, "with_it": 4.97}, "largest_move_of_a_slab_atom_Å": 0.34, "wavenumbers_cm-1": "87i 39 116 139 160 277 296 767 792 843 860 1035", "structure_Å": "F1 0.00 0.00 2.89; Si2 0.73 0.87 1.76; H3 -0.48 2.03 1.50; F4 1.72 1.91 2.50; Si(s) -0.51 0.18 -0.55; Si(s) 1.98 -0.39 0.16; Si(s) -1.22 2.80 0.05"}}, "run_times": ["a search for a fragment's poses with the learned potential PET-MAD (88 atoms): 1,005 s on 16 vCPUs (AMD EPYC).", "a search for a step's saddles with the learned potential PET-MAD (88 atoms): 879 s on 16 vCPUs (AMD EPYC).", "rev-vdW-DF2 search for a saddle and its ends in our DFT code, with the learned potential PET-MAD choosing the steps, 2 runs (88 atoms): 405 to 877 s each on 16 vCPUs (AMD EPYC).", "rev-vdW-DF2 relaxation of a slab in our DFT code (84 atoms): 26 s on 16 vCPUs (AMD EPYC).", "rev-vdW-DF2 single point on a slab in our DFT code, with a search for lower electronic states, 3 runs (84 to 88 atoms): 16 to 290 s each on 16 vCPUs (AMD EPYC).", "r²SCAN+rVV10 single point on a slab in our DFT code, with a search for lower electronic states, 2 runs (84 to 88 atoms): 82 to 148 s each on 16 vCPUs (AMD EPYC).", "optB88-vdW single point on a slab in our DFT code, with a search for lower electronic states, 2 runs (84 to 88 atoms): 29 to 53 s each on 16 vCPUs (AMD EPYC).", "RPBE single point on a slab in our DFT code, with a search for lower electronic states, 2 runs (84 to 88 atoms): 19 to 37 s each on 16 vCPUs (AMD EPYC).", "searches for saddles and their ends with a learned potential, and not DFT (88 atoms): 20 s on one shared H100.", "rev-vdW-DF2 force constants of an adsorbate by finite differences in our DFT code (88 atoms): 334 s on 16 vCPUs (AMD EPYC)."]}